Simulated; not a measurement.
{"formula": "Ca6Sn2P", "space_group": "P-62m", "property": "magnetic ground state among collinear orders", "method": {"name": "r²SCAN", "program": "dft", "known_error": "On metals with no moment on V to Ni or in an f shell in our tests, it told rightly whether a magnet has a net moment or is an antiferromagnet in 4 of 7, gave moments to 7 of 18 that have no magnetic order, and made weak magnets' moments several times too large. Its competing phases and elements may have used any of our builds. Put on one zero, their energies agreed within 0.13 meV per atom in nine of ten, but about one magnetic run in fifty ended in another state."}, "notes": ["The moments are spins alone, and a site's is that within a sphere whose radius is about 0.4 of its atom's shortest bond.", "A label such as Ca1 counts that element's sites, in the structure's order.", "The values with spin–orbit coupling rest on a further run, with no atom moved and the spins started along c. All the others leave it out.", "The polarisation is averaged over about 0.1 eV."], "caution": "Some of these results are doubtful; see the notes after them.", "values": {"magnetic_order": "ferromagnetic", "kind_of_order_is_decided_in_this_method": true, "net_moment_μB_per_formula_unit": 1.07, "magnetisation_T": 0.047, "site_moments_μB": {"Ca1": 0.07, "Ca2": 0.07, "Sn": -0.07}, "spin_polarisation_at_fermi_level_percent": 88, "with_spin_orbit": {"net_spin_moment_μB_per_formula_unit": 1.11}, "without_it_on_the_same_k_points": {"net_spin_moment_μB_per_formula_unit": 1.11}, "list_of_orders": [{"order": "parallel spins", "energy_meV_per_magnetic_atom": 0}, {"order": "no moments", "energy_meV_per_magnetic_atom": 16.0}]}, "structure": {"cell": {"a": 8.281, "c": 4.507}, "sites": [["Ca", "3f", 0.2482, 0, 0], ["Ca", "3g", 0.5901, 0, 0.5], ["Sn", "2c", "1/3", "2/3", 0], ["P", "1b", 0, 0, 0.5]], "relaxed_in": "r²SCAN", "starting_structure": "a calculated one from the Alexandria database"}, "ground_state": {"method": "r²SCAN", "program": "dft", "energy_above_hull_meV_per_atom": 109}, "notes_on_the_results": {"notes": ["By their coarse meshes of k-points, the list's energies can be several meV off.", "DFT often gives a metal weak moments that the real one lacks, so this one's may not be real.", "This is the lowest state found from six collinear starts. The list's distances and energies, per Ca or Sn atom, are from rougher runs with fewer k-points, on the structure relaxed from parallel spins. With the two compared states relaxed and with the full k-points, the best other state lies 14.1 meV per Ca or Sn atom higher."]}}